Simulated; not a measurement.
{"material": "amorphous SiO₂/largely crystalline HfO₂ with an oxide layer of 75% Na and 25% Tb", "family": "dipole layers between amorphous silica and largely crystalline hafnia", "design": {"dopant": "Na", "codopant": "Tb", "share": 25}, "added_cations_1e14_per_cm2": {"Na": 5.44, "Tb": 1.81}, "method": "Learned potentials made this structure. NEP89 quenched the two films, and PET-MAD relaxed them, and then, with every mass set to 25 u, melted the middle of the stack at 5000 K, held it at 3200 K for 4.5 ps, cooled it to 1400 K in 9 ps and then to 100 K, and relaxed it. r²SCAN in our DFT code at 500 eV (PAW, Γ point, dipole correction) then relaxed it for up to 12 steps, towards 0.12 eV/Å. Atoms tagged 0 stayed where the potentials put them, and those tagged 2 moved as one body. The undoped stacks' and crystalline oxides' values were calculated beforehand in our DFT code, with the same PAW files. A threshold shift is the vacuum step of a blank, which is the same stack with a layer of HfO₂, less this stack's. The learned potential is poor for open 4f shells, so it melted Y in place of Tb, and only the DFT relaxation tells the two apart. There Tb is trivalent, with its 4f electrons held in the core, so their levels are left out of the gap.", "check_against_measurements": "This method missed its check: for six elements, differences between mean shifts were 0.32 V off, where 0.25 was allowed and predicting no change gives 0.44. That supports a large change's direction, and not its size. The other quantities are unchecked. No measured shift was compared for Na. No measured shift was compared for Tb.", "limits": "There is no silicon channel, gate metal or fixed charge, and the layer was put at the interface by hand. The potentials have no explicit long-range electrostatics. PET-MAD's energies favour large dipoles more than r²SCAN's do, so it probably exaggerates differences between layers. The slab's free faces can set its gap. The melt's height is fixed by an assumed volume for each oxide, which the added thickness mostly repeats.", "note": "This is one small glass. Its step scatters from glass to glass by 0.6 to 1.2 V, depending on the layer, so only the mean of many is a prediction. A state's shares are as our DFT code divides it among the atoms, and another division would give other shares.", "caution": "Some of these results are doubtful; see the notes after them.", "zero_of_the_shifts": "The blank only adds HfO₂ to HfO₂, which should shift nothing, yet its vacuum step lies 0.26 ± 0.05 V from that of the stack with no layer, for an unknown cause. So the zero of these shifts is unsure by about that much, and those from the blank were mostly more negative than the measured ones.", "threshold_shift_of_all_cells_V": {"mean": -1.317, "standard_error": 0.083, "cells": 126, "mean_from_the_stack_with_no_layer": -1.059}, "r2SCAN": {"vacuum_step_hafnia_less_silica_eV": -1.17, "slab_gap_eV": 3.458, "highest_filled_state_shares": {"O": 0.93, "Si": 0.05, "Hf": 0.0, "Na": 0.01, "Tb": 0.0}, "lowest_empty_state_shares": {"O": 0.4, "Si": 0.0, "Hf": 0.6, "Na": 0.0, "Tb": 0.0}, "threshold_shift_V": -0.671, "largest_force_left_eV_per_angstrom": 0.115, "dopants": {"Na": {"effective_coordination_number": 3.85, "oxygen_bond_angstrom": 2.336, "share_of_its_oxygens_on_Si": 1.0, "share_of_its_oxygens_on_Hf": 0.09}, "Tb": {"effective_coordination_number": 4.55, "oxygen_bond_angstrom": 2.209, "share_of_its_oxygens_on_Si": 0.8, "share_of_its_oxygens_on_Hf": 0.3}}, "Si_O_Si_bridges": 40, "oxygens_on_one_Si": 16, "O_O_bonds": 0}, "structure_from_the_learned_potentials": {"cell_angstrom": [10.5, 10.5, 28.0], "elements": "O Si O Si O O Si Si O Si O Si O O O O Si O O O O Si Si O O O Si O O O O O Si O O O O Si O O O O Si O O Si Si Si O O O Si O O Si O O O O O O Si Si O O O O O Si Si Si Si O Hf O O Hf O O O Hf Hf O O O Hf O Hf O Hf O O Hf O O O O Hf O O O O O Hf Hf O O Hf Hf O O Hf Hf O Hf O O Hf O O O O O O O O Hf O Hf O Hf O O O O O O Hf O O O Hf Hf Hf Na Na O O O Na Tb Tb O Na O Na O Na", "tags": "00111000011111000101011110011001010101110110101111110011011000000000001111222222211212111121222212111111212122222222212111122221112212121111211111111111111111", "positions_angstrom": [[10.264, 2.8, 5.296], [2.263, 7.018, 6.841], [2.071, 4.032, 9.874], [7.037, 1.406, 13.299], [2.652, 6.643, 14.084], [3.798, 2.827, 8.086], [10.419, 5.594, 7.336], [8.931, 3.667, 5.805], [3.517, 6.931, 5.838], [9.904, 5.347, 15.555], [4.085, 2.474, 10.719], [2.936, 2.799, 9.566], [6.457, 3.032, 10.551], [1.274, 8.753, 13.478], [2.628, 7.058, 8.421], [5.298, 7.05, 7.661], [6.586, 6.3, 8.254], [6.505, 10.407, 13.419], [7.691, 7.498, 8.319], [9.394, 8.907, 9.576], [1.378, 5.684, 6.657], [6.043, 9.355, 14.626], [1.421, 7.522, 14.566], [8.97, 2.396, 9.68], [0.879, 10.325, 11.203], [4.754, 1.205, 6.144], [3.985, 2.627, 6.481], [5.727, 2.304, 12.93], [7.449, 9.305, 15.497], [5.816, 10.239, 8.115], [1.142, 0.468, 5.926], [1.504, 8.221, 16.043], [9.658, 3.0, 8.366], [10.417, 0.503, 13.676], [2.437, 2.69, 5.933], [9.63, 8.772, 12.174], [10.167, 6.987, 8.113], [7.691, 5.767, 11.115], [3.703, 7.057, 10.862], [6.935, 6.222, 12.408], [7.506, 3.908, 5.019], [2.866, 9.233, 9.962], [5.177, 3.178, 11.665], [3.308, 9.922, 7.236], [8.468, 4.294, 11.408], [5.055, 7.336, 6.074], [1.701, 10.365, 9.787], [9.114, 8.268, 8.072], [6.674, 5.754, 9.794], [8.077, 1.619, 12.013], [9.12, 9.264, 6.889], [9.917, 7.98, 10.772], [1.452, 8.335, 6.332], [1.031, 9.946, 8.333], [2.519, 7.615, 9.968], [2.272, 1.319, 9.558], [5.306, 8.948, 5.851], [0.983, 7.448, 10.584], [8.318, 4.949, 15.572], [5.923, 6.235, 5.209], [10.247, 4.506, 8.518], [1.723, 9.815, 6.911], [6.281, 4.722, 5.78], [6.855, 5.044, 7.269], [4.933, 3.802, 5.852], [8.547, 2.899, 7.188], [9.44, 5.187, 6.115], [0.447, 2.175, 7.781], [0.943, 2.064, 6.212], [4.836, 10.209, 6.809], [0.33, 9.817, 12.69], [8.018, 2.811, 10.938], [0.794, 2.572, 19.05], [2.471, 6.608, 18.9], [0.775, 6.416, 22.918], [0.77, 8.858, 22.979], [9.525, 2.47, 22.557], [2.521, 6.465, 20.959], [4.27, 6.415, 22.916], [2.522, 1.218, 20.975], [2.521, 7.711, 22.548], [7.618, 4.093, 17.494], [9.753, 0.386, 17.066], [9.521, 9.19, 21.166], [4.708, 9.8, 15.443], [6.024, 2.47, 22.557], [3.978, 7.864, 18.604], [6.027, 1.556, 18.902], [7.905, 5.326, 19.092], [4.243, 4.046, 17.75], [6.018, 6.469, 20.958], [5.943, 2.943, 17.254], [0.774, 5.052, 21.441], [2.522, 3.936, 21.16], [7.773, 8.858, 22.981], [0.772, 3.614, 22.976], [4.281, 0.109, 19.289], [9.522, 7.714, 22.55], [7.91, 0.09, 19.249], [2.573, 5.32, 17.365], [7.739, 2.65, 19.054], [10.45, 6.583, 14.622], [4.261, 5.354, 19.348], [9.503, 1.511, 18.848], [4.272, 10.304, 21.457], [7.726, 7.821, 19.079], [9.525, 6.466, 20.962], [0.907, 4.009, 17.603], [7.773, 10.306, 21.46], [6.024, 3.94, 21.162], [7.773, 1.172, 22.934], [2.523, 2.467, 22.557], [0.772, 10.304, 21.458], [9.526, 3.936, 21.158], [7.776, 5.052, 21.439], [0.776, 1.17, 22.934], [4.27, 8.856, 22.978], [0.692, 9.363, 17.486], [4.273, 1.17, 22.933], [0.344, 3.994, 15.444], [4.252, 2.64, 19.178], [9.455, 3.0, 17.318], [0.715, 0.067, 19.29], [6.023, 9.194, 21.17], [7.776, 3.615, 22.972], [6.023, 1.222, 20.975], [6.021, 7.712, 22.548], [5.89, 5.397, 17.348], [7.688, 9.314, 17.519], [9.445, 8.284, 17.355], [4.272, 5.052, 21.44], [2.521, 9.19, 21.166], [10.101, 5.697, 17.168], [9.523, 1.216, 20.976], [2.594, 2.802, 17.267], [7.77, 6.417, 22.912], [2.505, 10.435, 17.385], [2.518, 1.381, 18.846], [0.892, 7.868, 18.893], [6.09, 0.237, 17.454], [4.272, 3.613, 22.973], [9.523, 6.819, 18.826], [4.423, 9.558, 17.389], [5.935, 6.794, 18.78], [8.155, 7.692, 13.771], [0.455, 5.066, 10.776], [5.743, 7.97, 13.902], [9.068, 6.602, 10.831], [6.006, 8.196, 17.353], [5.514, 1.614, 9.135], [4.454, 6.609, 12.834], [9.773, 1.829, 15.25], [4.803, 4.549, 12.325], [5.183, 8.682, 9.598], [7.794, 2.062, 14.56], [7.815, 0.392, 7.057], [0.751, 5.279, 19.322], [6.84, 4.417, 13.935]]}, "structure_after_r2SCAN": {"cell_angstrom": [10.5, 10.5, 28.0], "elements": "O Si O Si O O Si Si O Si O Si O O O O Si O O O O Si Si O O O Si O O O O O Si O O O O Si O O O O Si O O Si Si Si O O O Si O O Si O O O O O O Si Si O O O O O Si Si Si Si O Hf O O Hf O O O Hf Hf O O O Hf O Hf O Hf O O Hf O O O O Hf O O O O O Hf Hf O O Hf Hf O O Hf Hf O Hf O O Hf O O O O O O O O Hf O Hf O Hf O O O O O O Hf O O O Hf Hf Hf Na Na O O O Na Tb Tb O Na O Na O Na", "tags": "00111000011111000101011110011001010101110110101111110011011000000000001111222222211212111121222212111111212122222222212111122221112212121111211111111111111111", "positions_angstrom": [[10.264, 2.8, 5.296], [2.263, 7.018, 6.841], [2.151, 4.017, 9.93], [7.189, 1.375, 13.256], [2.872, 6.578, 13.982], [3.798, 2.827, 8.086], [10.419, 5.594, 7.336], [8.931, 3.667, 5.805], [3.517, 6.931, 5.838], [10.166, 5.346, 15.334], [4.185, 2.381, 10.678], [2.994, 2.777, 9.581], [6.55, 3.004, 10.568], [1.517, 8.715, 13.313], [2.628, 7.058, 8.421], [5.298, 7.05, 7.661], [6.586, 6.3, 8.254], [6.717, 10.358, 13.216], [7.691, 7.498, 8.319], [9.406, 8.902, 9.585], [1.378, 5.684, 6.657], [6.295, 9.31, 14.424], [1.658, 7.496, 14.407], [8.994, 2.293, 9.63], [0.918, 10.324, 11.152], [4.754, 1.205, 6.144], [3.985, 2.627, 6.481], [5.85, 2.24, 12.915], [7.716, 9.263, 15.267], [5.816, 10.239, 8.115], [1.142, 0.468, 5.926], [1.784, 8.195, 15.873], [9.658, 3.0, 8.366], [10.619, 0.435, 13.638], [2.437, 2.69, 5.933], [9.75, 8.732, 12.186], [10.167, 6.987, 8.113], [7.778, 5.7, 11.07], [3.804, 7.07, 10.781], [7.034, 5.993, 12.416], [7.506, 3.908, 5.019], [2.907, 9.243, 9.938], [5.25, 3.087, 11.654], [3.308, 9.922, 7.236], [8.649, 4.268, 11.249], [5.055, 7.336, 6.074], [1.741, 10.367, 9.753], [9.115, 8.267, 8.08], [6.718, 5.73, 9.787], [8.258, 1.659, 12.022], [9.139, 9.252, 6.892], [9.976, 7.974, 10.756], [1.452, 8.335, 6.332], [1.031, 9.946, 8.333], [2.573, 7.629, 9.949], [2.292, 1.324, 9.532], [5.306, 8.948, 5.851], [1.039, 7.441, 10.566], [8.593, 4.92, 15.322], [5.923, 6.235, 5.209], [10.247, 4.506, 8.518], [1.723, 9.815, 6.911], [6.281, 4.722, 5.78], [6.855, 5.044, 7.269], [4.933, 3.802, 5.852], [8.547, 2.899, 7.188], [9.44, 5.187, 6.115], [0.447, 2.175, 7.781], [0.943, 2.064, 6.212], [4.836, 10.209, 6.809], [0.478, 9.76, 12.633], [8.12, 2.786, 10.9], [1.098, 2.604, 18.805], [2.76, 6.64, 18.641], [1.084, 6.45, 22.66], [1.079, 8.891, 22.722], [9.834, 2.503, 22.299], [2.83, 6.499, 20.701], [4.58, 6.448, 22.658], [2.831, 1.251, 20.717], [2.83, 7.745, 22.29], [7.911, 4.111, 17.282], [10.033, 0.425, 16.842], [9.831, 9.224, 20.908], [4.972, 9.802, 15.228], [6.333, 2.503, 22.299], [4.274, 7.884, 18.378], [6.32, 1.577, 18.645], [8.197, 5.36, 18.854], [4.538, 4.063, 17.496], [6.328, 6.503, 20.7], [6.243, 2.963, 17.015], [1.083, 5.086, 21.183], [2.831, 3.969, 20.902], [8.082, 8.891, 22.723], [1.082, 3.648, 22.718], [4.585, 0.143, 19.037], [9.831, 7.747, 22.292], [8.207, 0.123, 19.004], [2.869, 5.346, 17.114], [8.025, 2.682, 18.824], [10.679, 6.597, 14.416], [4.563, 5.379, 19.088], [9.799, 1.545, 18.614], [4.581, 10.338, 21.199], [8.015, 7.847, 18.831], [9.834, 6.499, 20.704], [1.214, 4.036, 17.364], [8.083, 10.339, 21.202], [6.333, 3.974, 20.904], [8.083, 1.206, 22.676], [2.832, 2.501, 22.3], [1.081, 10.338, 21.2], [9.835, 3.969, 20.9], [8.085, 5.085, 21.181], [1.085, 1.204, 22.676], [4.58, 8.89, 22.72], [0.972, 9.402, 17.256], [4.583, 1.204, 22.675], [0.626, 4.017, 15.216], [4.547, 2.669, 18.928], [9.75, 3.04, 17.115], [1.013, 0.101, 19.045], [6.333, 9.228, 20.912], [8.085, 3.648, 22.714], [6.332, 1.255, 20.717], [6.331, 7.746, 22.29], [6.196, 5.42, 17.088], [7.97, 9.329, 17.281], [9.737, 8.319, 17.12], [4.581, 5.085, 21.183], [2.83, 9.224, 20.908], [10.358, 5.71, 16.937], [9.832, 1.25, 20.718], [2.888, 2.821, 17.022], [8.08, 6.451, 22.654], [2.795, 10.45, 17.149], [2.815, 1.41, 18.59], [1.188, 7.904, 18.656], [6.381, 0.249, 17.207], [4.581, 3.646, 22.716], [9.82, 6.862, 18.582], [4.706, 9.569, 17.162], [6.228, 6.809, 18.529], [8.329, 7.493, 13.706], [0.525, 5.07, 10.785], [5.969, 7.921, 13.738], [9.105, 6.615, 10.835], [6.287, 8.209, 17.115], [5.653, 1.717, 9.001], [4.634, 6.55, 12.703], [9.985, 1.885, 15.063], [4.818, 4.436, 12.317], [5.24, 8.757, 9.648], [7.921, 2.004, 14.541], [7.803, 0.35, 6.93], [1.061, 5.31, 19.065], [6.869, 4.308, 13.961]]}, "notes_on_the_results": {"known_limit": "Where our DFT code holds a lanthanide's 4f shell in the core, it uses pslibrary's PAW files with an added f projector. That projector was set by agreement with VASP, so a repeat in VASP isn't wholly independent. "}, "run_times": ["melt and quench of 2 cells with the learned potential PET-MAD, 64 runs (158 atoms): 2,491 to 6,196 s each on 4 vCPUs (AMD EPYC, Intel Xeon).", "r²SCAN relaxation in our DFT code, 127 runs (158 atoms): 100 to 1,220 s each on 16 vCPUs (AMD EPYC, Intel Xeon).", "HSE06 single point in our DFT code, 4 runs (158 atoms): 748 to 918 s each on 16 vCPUs (Intel Xeon)."]}